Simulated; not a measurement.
{"property": "how strain changes a hop's barrier", "host": "zinc-blende ZnSe", "formula": "ZnSe", "defect": "S on a site of Se paired with a vacancy of Se", "symbol": "S_Se–v_Se", "method": "Plane-wave PAW DFT in our DFT code, in a supercell of 256 sites with one k-point away from Γ, Gaussian smearing of 0.01 eV and no symmetry, at 0 K and without vibrations, dispersion or spin–orbit coupling. The starts are the lowest form and the highest saddle of the lowest path for long-range travel that a search with elastic bands had found in r²SCAN, without strain and with an older build. That path keeps the vacancy within 5.6 Å of the guest. r²SCAN relaxed the atoms to 0.005 eV/Å without strain, and to 0.01 at each strain of the series. The saddle, to twice those forces, came from a minimum-mode search that tested its curvature and order once but not its ends, and was mostly followed by relaxations across that mode and our own Newton steps along it. HSE06, PBEsol and DD-r²SCAN each moved the atoms again, without strain. Each method has its own lattice and elastic constants, and its cutoff's middle is 450 eV in r²SCAN, 390 eV in HSE06, 390 eV in PBEsol and 450 eV in DD-r²SCAN. DD-r²SCAN is a dielectric-dependent global hybrid on r²SCAN, whose 15.6% of exact exchange is the inverse of r²SCAN's optical permittivity. Each relaxed cell was searched for lower electronic states. A strained one starts from the unstrained structure and magnetic order, so another form may come lower under strain. Dipoles come from the stress less the perfect supercell's, averaged over the defect's own symmetry.", "known_error": "This kind missed its check against measurements. The main methods missed five measured migration volumes, all small, by 93% of their mean size on average. Only one was in a host with a gap, germanium, where r²SCAN has the right sign but over twice the size. No saddle's anisotropy was checked. A migration volume can depend on the supercell's size, mostly in oxides and Ge. In r²SCAN a larger supercell changed 13 of 77 migration volumes by over 10% and 0.5 Å³, with a median of 19% among those. Ten of them were among the 32 in oxides, and two among the five in Ge.", "definitions": "Strain and stress are positive in tension. The conventional cell's a lies along x and its b in the plane of x and y, and tensors are listed as xx, yy, zz, yz, xz and xy. The elastic dipole is minus the formation energy's slope in the strain, with the atoms' chemical potentials fixed. The relaxation volume is that energy's slope in the pressure, where 1 Å³ is 6.24 meV/GPa. It's the crystal's change of volume at a fixed number of sites. An atom's listed neighbours are only its nearest, and may leave out bonds that are over about a tenth longer. So these volumes and the series leave out the new site that a vacancy's atom may take elsewhere, which its formation volume and enthalpy would include. The barrier is the saddle's energy over the lowest form's, which needn't lie beside it, and leaves out the defect's formation. The migration dipole is the saddle's less the mean over the lowest form's orientations, and a positive migration volume means that pressure raises the barrier. Under biaxial strain the crystal is a film on the named plane with a free face, and under uniaxial stress a bar along the named direction with free sides, both by linear elasticity. Slopes are for the printed orientation under each equivalent plane or direction. The series takes at each sign the one that lowers the energy most, as if the defect could turn, and does so for the form and the saddle separately, so it gives the easiest copy of this hop, which needn't be enough for long-range travel. The barrier's slopes hold only while a strain splits the lowest form's orientations by less than kT.", "notes": ["Another saddle on the path lay within 0.15 eV of this one, and could become the highest under strain.", "Another form lay within 0.15 eV of the lowest, and could fall below it under strain.", "This charge needn't be the stable one at a given Fermi level.", "In r²SCAN a first series tipped the lowest form into a form that is 0.03 eV lower even without strain, and all its values are for that form.", "PBEsol has no value for the saddle, since an atom moved 0.40 Å from r²SCAN's structure."], "host_crystal": {"space_group": "F-43m", "a_b_c_Å": {"r²SCAN": [5.667, 5.667, 5.667], "HSE06": [5.701, 5.701, 5.701], "PBEsol": [5.634, 5.634, 5.634], "DD-r²SCAN": [5.664, 5.664, 5.664]}, "volume_per_atom_Å3": {"r²SCAN": 22.74, "HSE06": 23.16, "PBEsol": 22.35, "DD-r²SCAN": 22.71}, "bulk_modulus_GPa": {"r²SCAN": 65, "HSE06": 62, "PBEsol": 65, "DD-r²SCAN": 67}, "elastic_constants_in_r²SCAN_GPa": {"C11": 90, "C12": 53, "C44": 41}, "band_gap_eV": {"r²SCAN": 1.88, "HSE06": 2.34, "PBEsol": 1.24, "DD-r²SCAN": 2.82}, "gap_under_pressure_meV_per_GPa": {"r²SCAN": 65.6, "HSE06": 72.1, "PBEsol": 60.9, "DD-r²SCAN": 69.9}}, "lowest_form": {"charge": 0, "net_spin_μB": 0, "structure_in_r²SCAN": {"point_group_within_0.04_Å": "m", "in_words": "One S has 4 Zn at 2.27 to 2.38 Å, and lies on a site of Se, which in the perfect crystal has 4 neighbours at a mean 2.45 Å. A site of Se, which in the perfect crystal has 4 neighbours at a mean 2.45 Å, is empty, with 3 Zn at 1.85 to 1.86 Å and 1 Zn at 2.99 Å from its middle. The host's other largest moves are Zn by 0.64 Å, Zn by 0.63 Å, Zn by 0.63 Å and Zn by 0.55 Å.", "nearest_atoms_Å": ["S 1.44 -1.44 0.00", "Zn -2.58 0.52 -1.14", "Zn -0.52 2.58 -1.14", "Zn -2.58 2.58 0.91", "Zn 0.33 -0.33 1.65", "Zn 2.81 -2.81 1.37", "Zn -0.01 -2.75 -1.38", "Zn 2.75 0.01 -1.38"]}, "Bader_charges_and_volumes_in_r²SCAN": "S -0.96 e and 27.5 Å³; the perfect host's Se -0.84 e and 30.9 Å³; the perfect host's Zn +0.84 e and 14.6 Å³", "elastic_dipole_eV": {"r²SCAN": [-12.6, -12.6, -13.2, -2.7, 2.7, -3.1], "HSE06": [-11.4, -11.4, -12.0, -2.6, 2.6, -2.9], "PBEsol": [-13.2, -13.2, -13.7, -2.6, 2.6, -2.9], "DD-r²SCAN": [-12.5, -12.5, -13.1, -2.7, 2.7, -3.0]}, "relaxation_volume_Å3": {"r²SCAN": -31.4, "HSE06": -29.9, "PBEsol": -32.9, "DD-r²SCAN": -30.4}}, "saddle": {"charge": 0, "net_spin_μB": 0, "structure_in_r²SCAN": {"point_group_within_0.04_Å": "1", "in_words": "One S has 4 Zn at 2.29 to 2.42 Å, and lies 0.16 Å from a site of Se, which in the perfect crystal has 4 neighbours at a mean 2.45 Å. One Zn lies between the sites, with 1 Zn at 2.36 Å, 1 S at 2.39 Å, 2 Se at 2.47 to 2.49 Å and 1 Zn at 2.63 Å. A site of Zn, which in the perfect crystal has 4 neighbours at a mean 2.45 Å, is empty, with 1 Se at 2.22 Å, 1 Se at 2.49 Å and 1 S at 2.55 Å from its middle. A site of Se, which in the perfect crystal has 4 neighbours at a mean 2.45 Å, is empty, with 3 Zn at 3.07 to 3.09 Å from its middle. The host's other largest moves are Zn by 0.91 Å, Se by 0.69 Å, Zn by 0.64 Å and Zn by 0.63 Å.", "nearest_atoms_Å": ["Zn -1.21 -0.52 -0.60", "S 0.98 -1.26 -1.21", "Se -1.58 1.91 -0.79", "Zn 2.20 -2.67 0.12", "Zn 2.17 0.10 -2.63", "Zn -2.91 -0.46 -2.24", "Zn -0.79 -2.36 -2.44", "Se -2.01 -1.28 1.63", "Zn 2.58 -0.20 3.37", "Zn 2.56 3.39 -0.19", "Zn -0.98 3.39 3.36"]}, "Bader_charges_and_volumes_in_r²SCAN": "S -0.97 e and 28.9 Å³; Zn +0.47 e and 15.8 Å³", "elastic_dipole_eV": {"r²SCAN": [6.1, 8.7, 6.8, 1.2, -0.9, 2.4], "HSE06": [6.7, 9.1, 7.5, 1.1, -0.8, 1.9], "DD-r²SCAN": [6.4, 9.1, 7.2, 1.1, -0.8, 2.3]}, "relaxation_volume_Å3": {"r²SCAN": 17.7, "HSE06": 20.1, "DD-r²SCAN": 18.2}}, "hop": {"largest_moves_between_its_ends": "Se by (-2.7, -0.1, -2.7) Å, S by (0.7, 1.0, 1.1) Å and Zn by (0.1, -1.1, -0.5) Å", "barrier_eV": {"r²SCAN": 2.49, "HSE06": 2.34, "DD-r²SCAN": 2.59}, "migration_dipole_eV": {"r²SCAN": [18.9, 21.5, 19.6, 1.2, -0.9, 2.4], "HSE06": [18.3, 20.7, 19.1, 1.1, -0.8, 1.9], "DD-r²SCAN": [19.1, 21.8, 19.9, 1.1, -0.8, 2.3]}, "migration_volume_Å3": {"r²SCAN": 49.1, "HSE06": 49.9, "DD-r²SCAN": 48.6}, "slopes_of_the_barrier": {"meV_per_%_of_biaxial_strain": {"(0 0 1)": {"r²SCAN": -173, "HSE06": -170, "DD-r²SCAN": -174}, "(0 1 0)": {"r²SCAN": -133, "HSE06": -136, "DD-r²SCAN": -134}, "(1 0 0)": {"r²SCAN": -190, "HSE06": -188, "DD-r²SCAN": -192}}, "meV_per_%_of_strain_under_uniaxial_stress": {"[1 1 0]": {"r²SCAN": -111, "HSE06": -105, "DD-r²SCAN": -111}, "[1 -1 0]": {"r²SCAN": -64, "HSE06": -66, "DD-r²SCAN": -65}, "[1 0 -1]": {"r²SCAN": -76, "HSE06": -76, "DD-r²SCAN": -76}, "[0 1 1]": {"r²SCAN": -108, "HSE06": -105, "DD-r²SCAN": -108}, "[0 1 -1]": {"r²SCAN": -84, "HSE06": -83, "DD-r²SCAN": -86}, "[1 0 1]": {"r²SCAN": -58, "HSE06": -60, "DD-r²SCAN": -60}}}, "classical_rates_with_an_assumed_prefactor_of_1e13_per_s": {"at_400_°C": {"log10_of_hops_per_s": {"r²SCAN": -5.6, "HSE06": -4.5, "DD-r²SCAN": -6.4}, "factor_at_1_GPa_of_pressure": {"r²SCAN": 0.0051, "HSE06": 0.0046, "DD-r²SCAN": 0.0054}, "range_of_the_methods_in_decades": 1.9}}}, "agreement_of_the_methods": "Each of the defect's volumes and slopes has 3 to 4 methods. Of the 12 that aren't close to zero, they agree on every sign, and their range is a median 3% of the largest size. With r²SCAN in VASP at 600 eV, on the same lattice, elastic constants and k-points, the migration volume is 50.4 Å³ against 49.1, which differs by 6% of the host's volume per atom. Its dipole's components change by up to 0.6 eV and its principal values by 0.6, of at most 23.1.", "series_in_r²SCAN": {"hydrostatic_pressure": {"volume_change_%": [-1.5, 0.0, 1.5], "pressure_GPa": [1.01, 0.0, -0.94], "lowest_form": {"change_in_formation_energy_meV": [-202, 0, 182], "mean_distance_from_S_to_its_4_nearest_Zn_Å": [2.345, 2.357, 2.369], "mean_distance_from_an_empty_site_of_Se_to_its_neighbours_Å": [2.103, 2.14, 2.178]}, "saddle": {"change_in_formation_energy_meV": [101, 0, -115], "mean_distance_from_S_to_its_4_nearest_Zn_Å": [2.343, 2.352, 2.361], "mean_distance_from_an_empty_site_of_Se_to_its_neighbours_less_any_that_has_left_its_site_Å": [3.046, 3.079, 3.112]}, "barrier_eV": [2.791, 2.488, 2.191]}, "biaxial_strain_on_(0 0 1)_unless_another_is_named": {"strain_%": [-2.0, -1.0, 0.0, 1.0, 2.0], "stress_GPa": [-1.73, -0.84, 0.0, 0.78, 1.52], "volume_change_per_unit_strain": 0.83, "lowest_form": {"plane": ["(0 1 0)", "(0 1 0)", null, "(0 0 1)", "(0 0 1)"], "change_in_formation_energy_meV": [-247, -117, 0, 91, 168], "mean_distance_from_S_to_its_4_nearest_Zn_Å": [2.342, 2.349, 2.357, 2.361, 2.366], "mean_distance_from_an_empty_site_of_Se_to_its_neighbours_Å": [2.106, 2.121, 2.14, 2.162, 2.187]}, "saddle": {"plane": ["(0 1 0)", "(0 1 0)", null, "(1 0 0)", "(1 0 0)"], "change_in_formation_energy_meV": [22, 19, 0, -90, -192], "mean_distance_from_S_to_its_4_nearest_Zn_Å": [2.338, 2.345, 2.352, 2.353, 2.354], "mean_distance_from_an_empty_site_of_Se_to_its_neighbours_less_any_that_has_left_its_site_Å": [3.04, 3.059, 3.079, 3.097, 3.114]}, "barrier_eV": [2.757, 2.624, 2.488, 2.307, 2.127]}, "uniaxial_stress_along_[1 1 0]_unless_another_is_named": {"strain_%": [-1.0, 0.0, 1.0], "stress_GPa": [-0.83, 0.0, 0.8], "volume_change_per_unit_strain": 0.42, "lowest_form": {"direction": ["[1 0 -1]", null, "[1 -1 0]"], "change_in_formation_energy_meV": [-85, 0, 16], "mean_distance_from_S_to_its_4_nearest_Zn_Å": [2.353, 2.357, 2.358], "mean_distance_from_an_empty_site_of_Se_to_its_neighbours_Å": [2.137, 2.14, 2.156]}, "saddle": {"direction": ["[1 0 1]", null, "[1 1 0]"], "change_in_formation_energy_meV": [-3, 0, -62], "mean_distance_from_S_to_its_4_nearest_Zn_Å": [2.35, 2.352, 2.357], "mean_distance_from_an_empty_site_of_Se_to_its_neighbours_less_any_that_has_left_its_site_Å": [3.073, 3.079, 3.086]}, "barrier_eV": [2.57, 2.488, 2.41]}}, "run_times": ["r²SCAN relaxation and search for lower states of the perfect supercell, in our DFT code (256 atoms): 343 s on 32 vCPUs (Intel Xeon).", "r²SCAN relaxation and search for lower states, in our DFT code, 2 runs (255 atoms): 563 to 703 s each on 32 vCPUs (Intel Xeon 6975P-C).", "r²SCAN relaxations and searches for lower states under strain of the perfect supercell, in our DFT code, 8 runs (256 atoms): 743 to 1,732 s each on 32 vCPUs (AMD EPYC 9755, Intel Xeon 6975P-C).", "r²SCAN relaxations and searches for lower states under strain, in our DFT code, 2 runs (255 atoms): 4,499 to 4,978 s each on 32 vCPUs (AMD EPYC 9755, Intel Xeon 6975P-C).", "r²SCAN saddle search and search for lower states, in our DFT code (255 atoms): 3,035 s on 32 vCPUs (AMD EPYC 9755).", "r²SCAN saddle searches and searches for lower states under strain, in our DFT code (255 atoms): 6,383 s on 32 vCPUs (AMD EPYC 9755).", "HSE06 relaxation and search for lower states of the perfect supercell, in our DFT code (256 atoms): 89 s on one H100.", "HSE06 relaxation and search for lower states, in our DFT code (255 atoms): 98 s on one H100.", "HSE06 saddle search and search for lower states, in our DFT code (255 atoms): 131 s on one H100.", "PBEsol relaxation and search for lower states of the perfect supercell, in our DFT code (256 atoms): 365 s on 32 vCPUs (AMD EPYC 9755).", "PBEsol relaxation and search for lower states, in our DFT code (255 atoms): 380 s on 32 vCPUs (AMD EPYC 9755).", "PBEsol saddle search and search for lower states, in our DFT code (255 atoms): 1,950 s on 32 vCPUs (Intel Xeon 6975P-C).", "DD-r²SCAN relaxation and search for lower states of the perfect supercell, in our DFT code (256 atoms): 132 s on one H100.", "DD-r²SCAN relaxation and search for lower states, in our DFT code (255 atoms): 149 s on one H100.", "DD-r²SCAN saddle search and search for lower states, in our DFT code (255 atoms): 164 s on one H100."]}